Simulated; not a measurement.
{"formula": "Tl4UO2(CO3)3", "space_group": "C2/c", "property": "orbital make-up of the electronic states", "method": {"name": "r²SCAN, with Löwdin's projections of the states", "program": "our DFT code", "known_error": "In our tests on 61 crystals, our DFT code and VASP agreed within 0.05 eV on a centre and 1 point on a share nine times in ten, but another choice of orbitals often changes a share by 10 to 60% of itself, and typically moves a centre by 0.1 eV, or by 0.3 for an early metal's d and 0.7 for a metal's p."}, "notes": ["Our DFT code projects the states on free atoms' orbitals, made orthogonal by Löwdin's method, and our own script averages over energy, so counts and shares are approximate.", "A shell's centre is the mean energy of the middle 80% of its filled states, over all its element's atoms, and its marks are the means around their 10% and 90% points. Its count includes its share of the bonds, so a formally empty shell has one too.", "What a shell has below the lowest energy that is counted, as in the 2s bands of N, O and F, is left out, so its count can be short.", "Energies are from the valence-band top, and states are counted down to −12 eV, or −17 for Tl 6s. A shell may have gaps between its marks, so its centre is a mean and needn't be a level. Weight in a distant band can pull a mark far out, and the centre too.", "In reality the 5f states of U are much changed by spin–orbit coupling and by correlation, which are left out, so their figures are only a rough guide.", "The shares of the highest filled and the lowest empty state are means over any states that are degenerate with them. Those within 0.3 eV can differ, since a flatter band nearby can outweigh that state.", "The rest of the states lies in shells that aren't named, such as most elements' outer s, or in no orbital, as between the atoms. Most metals' empty p shells aren't projected on, so their neighbours' counts and shares take in part of that weight.", "The d shell of U is wide enough to take in part of the neighbours' states, so its weight in the filled states can be too high.", "These states are calculated without spin–orbit coupling, which would split Tl 6p.", "The remaining notes are on the crystal's structure and ground state.", "Where empty 5f levels set the gap, that in r²SCAN can be far narrower than a hybrid functional's, and we haven't tested it against measurement.", "With spin–orbit coupling a gap in r²SCAN is usually too narrow, so it needn't be nearer the real one than the gap without."], "caution": "The crystal's structure or ground state is in some doubt; see the notes after the results.", "values": {"filled_shells": {"Tl 6s": {"electrons_per_atom": 1.9, "centre_eV": -2.58, "lower_mark_eV": -4.9, "upper_mark_eV": -0.4}, "Tl 6p": {"electrons_per_atom": 0.5, "centre_eV": -3.41, "lower_mark_eV": -7.3, "upper_mark_eV": -0.9}, "U 6d": {"electrons_per_atom": 1.7, "centre_eV": -3.98, "lower_mark_eV": -6.6, "upper_mark_eV": -1.5}, "U 5f": {"electrons_per_atom": 2.5, "centre_eV": -2.07, "lower_mark_eV": -3.9, "upper_mark_eV": -0.8}, "C 2p": {"electrons_per_atom": 1.4, "centre_eV": -5.88, "lower_mark_eV": -6.5, "upper_mark_eV": -4.6}, "O 2p": {"electrons_per_atom": 4.6, "centre_eV": -3.02, "lower_mark_eV": -6.7, "upper_mark_eV": -0.7}}, "shares_within_0.3_eV_of_the_valence_band_top_percent": {"O 2p": 66, "Tl 6s": 28, "Tl 6p": 2, "U 5f": 2, "the rest": 2}, "shares_within_0.3_eV_of_the_conduction_band_bottom_percent": {"U 5f": 97, "O 2p": 2, "the rest": 1}, "shares_of_the_highest_filled_state_percent": {"O 2p": 65, "Tl 6s": 30, "U 5f": 2, "Tl 6p": 1, "the rest": 1}, "shares_of_the_lowest_empty_state_percent": {"U 5f": 96, "O 2p": 3}}, "structure": {"cell": {"a": 10.664, "b": 9.326, "c": 12.815, "beta": 95.22}, "sites": [["Tl", "8f", 0.1058, 0.1833, 0.0497], ["Tl", "8f", 0.1834, 0.3482, 0.3518], ["U", "4e", 0, 0.6957, 0.25], ["C", "4e", 0, 0.0029, 0.25], ["C", "8f", 0.1123, 0.4619, 0.5881], ["O", "4e", 0, 0.1378, 0.25], ["O", "8f", 0.0448, 0.0729, 0.6764], ["O", "8f", 0.0618, 0.4749, 0.1648], ["O", "8f", 0.0964, 0.3232, 0.5847], ["O", "8f", 0.1564, 0.3048, 0.8193], ["O", "8f", 0.1713, 0.4711, 0.0234]], "relaxed_in": "r²SCAN", "starting_structure": "a calculated one from the Materials Project"}, "ground_state": {"method": "r²SCAN", "program": "our DFT code", "energy_above_hull_meV_per_atom": 0, "magnetic_order": "none"}, "notes_on_the_results": {"notes": ["The remaining notes are on the crystal's structure and ground state.", "The ground state's band edges weren't searched for again with spin–orbit coupling, so its gap with that may be too wide."]}, "run_times": {"this_property": ["Our DFT code, r²SCAN single point with density of states (38 atoms, 48 k-points, 320-point k-mesh for the density of states): 1.7 min on 16 vCPUs (AMD EPYC)."]}}